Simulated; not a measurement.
{"step": "Hf(N(CH3)2)2(NH)* + H* → Hf(N(CH3)2)(NH)* + HN(CH3)2*", "face": "HfN(100)", "about": "Part of a network of reactions for the thermal atomic layer deposition of HfN on itself. The slab was cut from the crystal at rev-vdW-DF2's lattice (a = 4.529 Å), and is 6.9 Å thick, with its lowest 50% of atoms held and Hf and N outermost. In rev-vdW-DF2 it had the lowest surface energy of 6 endings with the film's own formula, of 6 low-index faces that aren't polar, each in its smallest cell. In rev-vdW-DF2's tests of this slab with Cl, CO and an adatom, a finer k-mesh than the energies' moved an energy of adsorption by up to 0.02 eV (1.1%), a wider cell (where the site was the same) by 0.01 eV (0.6%), and more held layers by 0.07 eV (3.0%), where the percentages are of those energies' mean size. Its low work function can bring the program's warning of density in the vacuum, but 7.5 Å more vacuum moved the energies of NH₃, NH₂ and Br by at most 0.001 eV (0.1% of their binding). Vibrations are taken on a rigid slab, so by the reduced mass the stretch of a bond to one of its N, other than H's, can be a quarter or more too low.", "method": "Plane-wave PAW DFT in our DFT code. rev-vdW-DF2 made the structures and vibrations, from starts that learned potentials proposed, and r²SCAN+rVV10, optB88-vdW and RPBE are single points on those structures. optB88-vdW is close kin to rev-vdW-DF2, so their agreement shows little, and RPBE has no dispersion, so it binds large fragments too weakly. A star marks what is adsorbed. Each fragment is alone in its cell on a clean face, where a film that grows is crowded and rough. Energies are electronic, with no zero-point energy unless they say so. The slab is Hf40N40, with its lowest 40 atoms held, in a cell of 1.03 nm² by 27.5 Å, with a dipole correction. Its k-mesh is 2×2 shifted for structures and 3×3 for energies, which are extrapolated from a Gaussian smearing of 0.2 eV. Each energy had a search for lower electronic states. rev-vdW-DF2's also tested for a magnet, and the other methods have spin only where it found one. Wavenumbers are with the slab held still, so by the reduced mass the stretch of a bond to one of its atoms is too low, by up to about half where that atom is much the lighter. Reactants and products are each at their lowest found, and apart, from runs that aren't among those timed here. Atoms count as bonded within 1.22 times the sum of their covalent radii plus 0.1 Å, and hollows of different stacking aren't told apart.", "search": "The learned potential PET-MAD began 18 scans and 40 guesses with the bonds half made, and refined the lowest. Another learned potential climbed from 32 copies of the lowest tops. DFT tried 2 of the lowest paths, and a lower one may exist. Moves between sites and conformers are taken to be faster than the step. One calculator jumped between all these structures, which is the likely cause of any warning on its trajectory's energy.", "known_errors": ["Against 15 barriers of small molecules on Ru, Rh, Ir and NiAl, derived from measurements (three are those of functionals that match molecular beams, one of them RPBE), the mean absolute error was 0.41 eV (46% of the mean size) in rev-vdW-DF2, 0.50 (55%) in r²SCAN+rVV10, 0.35 (39%) in optB88-vdW and 0.16 (18%) in RPBE. On average rev-vdW-DF2 put the 7 from the gas 0.56 eV (77%) too low, the 5 splittings on the surface 0.29 eV (31%) too low and the 3 recombinations 0.28 eV (22%) too high. In rev-vdW-DF2, 29 differences between them of over 0.2 eV (0.87 on average) were 58% off, and 86% had the right sign. So rev-vdW-DF2 missed our pass mark (0.2 eV and 25%, with differences under 50% off and 85% right in sign). RPBE met it. Trends between faces are barely tested. No measured case had a halogen, a precursor or a large ligand, or was on Mo or a silicide.", "In all 26 whole reactions that were checked against tabulated enthalpies (of metal halides, carbonyls and RuO₄), all four methods put the way from the gaseous precursor to the film too far uphill, by a mean 1.6 to 1.9 eV a molecule (47% to 57% of the mean size). Their spread doesn't show this error, and how it's shared among the steps is unknown.", "A random 162 steps were searched again on PET-MAD alone, about three times as hard and from another seed. In rev-vdW-DF2 its top was over 0.1 eV lower (about 14% of a typical barrier) in 24, and that much higher in 11. Only 10 of the lower ones were converged saddles that lead to the products, and those were at most 0.5 eV lower.", "As a test of the program alone, VASP made r²SCAN+rVV10 single points on the same structures for 1099 steps of smaller fragments without spin. Its barriers differed from our DFT code's by a mean 0.004 eV (0.6% of their mean size), and by at most 0.03."], "outcome": "The top is a saddle that was converged on DFT's forces, with a negative curvature along its mode. DFT relaxations from its two sides gave the structures before and after it. Those could stop at 0.05 eV/Å, so either may be a shelf and no true minimum. It's the highest point of a path of several stages, not all of which DFT followed.", "top_above_the_reactants_eV": {"r²SCAN+rVV10": 2.93, "optB88-vdW": 2.6, "RPBE": 2.06}, "reaction_energy_eV": {"rev-vdW-DF2": 0.95, "r²SCAN+rVV10": 1.26, "optB88-vdW": 1.06, "RPBE": 0.8, "range": "0.46 eV, 45% of their mean size (0.31 eV without RPBE)", "signs": "agree"}, "rates": {"about": "By transition-state theory, at kT/h over the highest in free energy of the top and the two sides, with no tunnelling, diffusion or count of equivalent paths. Where two fragments meet, a constant is per site, and is to be multiplied by both coverages. The adsorbate's atoms vibrate harmonically on a rigid slab, with imaginary modes and those under 50 cm⁻¹ raised to that, which understates the entropy of what is loosely bound.", "°C": [200, 300, 400], "forward": {"rev-vdW-DF2_zero_point_change_to_the_top_eV": -0.01, "rev-vdW-DF2_prefactor_over_the_top_at_300_°C_per_s": "3.7e+14", "log10_rate_constant_per_s": {"rev-vdW-DF2": [-11.4, -6.8, -3.6], "r²SCAN+rVV10": [-16.7, -11.2, -7.3], "optB88-vdW": [-13.1, -8.2, -4.8], "RPBE": [-7.3, -3.5, -0.7], "range": [9.4, 7.7, 6.6], "range_without_RPBE": [5.3, 4.4, 3.7]}}, "backward": {"rev-vdW-DF2_zero_point_change_to_the_top_eV": -0.2, "rev-vdW-DF2_prefactor_over_the_top_at_300_°C_per_s": "3.3e+13", "log10_rate_constant_per_s": {"rev-vdW-DF2": [-0.2, 2.3, 4.0], "r²SCAN+rVV10": [-2.2, 0.6, 2.6], "optB88-vdW": [-0.8, 1.8, 3.6], "RPBE": [2.2, 4.3, 5.7], "range": [4.4, 3.7, 3.1], "range_without_RPBE": [2.0, 1.7, 1.4]}}}, "in_rev-vdW-DF2": {"apart": {"Hf(N(CH3)2)2(NH)*": "Hf to 4 Hf and 1 N; N to 1 Hf (×3)", "H*": "H to 1 Hf", "Hf(N(CH3)2)(NH)*": "Hf to 4 Hf and 1 N; N to 1 Hf (×2)", "HN(CH3)2*": "N to 1 Hf"}, "along_the_path": {"before": {"eV_against_the_top_on_the_structures_mesh": -2.14, "parting_Hf1–N6_Å": 2.21, "forming_N6–H22_Å": 3.59, "bonded": "Hf to 4 Hf and 1 N; N to 1 Hf (×2); H to 1 Hf"}, "top": {"eV_against_the_top_on_the_structures_mesh": 0.0, "parting_Hf1–N6_Å": 2.29, "forming_N6–H22_Å": 1.31, "bonded": "Hf to 4 Hf and 1 N; N to 1 Hf (×2); H to 1 Hf"}, "after": {"eV_against_the_top_on_the_structures_mesh": -1.17, "parting_Hf1–N6_Å": 2.34, "forming_N6–H22_Å": 1.04, "bonded": "Hf to 4 Hf and 1 N; N to 1 Hf (×2)"}}, "at_the_top": {"bonds_to_the_slab_Å": {"Hf1–N(s)": [2.25], "Hf1–Hf(s)": [3.15, 3.24, 3.27, 3.3], "N6–Hf(s)": [2.58], "N20–Hf(s)": [2.11], "H22–Hf(s)": [2.06]}, "own_bonds_Å": {"Hf1–N6": 2.29, "C2–N6": 1.49, "N6–C7": 1.49, "Hf1–N15": 2.07, "C11–N15": 1.46, "N15–C16": 1.45, "Hf1–N20": 2.0, "N6–H22": 1.31}, "bader_charge_e": -0.42, "bader_charges_e": {"Hf1": 1.83, "C2": 0.28, "N6": -1.08, "C7": 0.26, "C11": 0.34, "N15": -1.2, "C16": 0.34, "N20": -1.45}, "work_function_eV": {"clean": 2.87, "with_it": 2.65}, "d_band_centre_of_the_bonded_atoms_when_clean_eV": 1.44, "largest_move_of_a_slab_atom_Å": 0.24, "wavenumbers_cm-1": "1130i 31 45 56 65 71 88 122 141 147 154 177 193 195 225 228 248 248 277 305 377 411 459 474 507 586 605 866 941 992 1018 1044 1064 1079 1101 1116 1137 1149 1192 1229 1370 1375 1381 1401 1407 1411 1412 1422 1422 1434 1436 1437 1457 2818 2843 2855 2858 2872 2878 2925 2951 2970 2973 3005 3008 3425"}}, "run_times": ["a search for a fragment's poses with the learned potential PET-MAD (101 atoms): 556 s on 16 vCPUs (AMD EPYC).", "a search for a step's saddles with the learned potential PET-MAD (102 atoms): 1,570 s on 16 vCPUs (AMD EPYC).", "rev-vdW-DF2 search for a saddle and its ends in our DFT code, with the learned potential PET-MAD choosing the steps, 2 runs (102 atoms): 2,671 to 2,915 s each on 16 vCPUs (AMD EPYC, Intel Xeon).", "rev-vdW-DF2 relaxation of a slab in our DFT code (80 atoms): 41 s on 16 vCPUs (AMD EPYC).", "rev-vdW-DF2 single point on a slab in our DFT code, with a search for lower electronic states, 3 runs (80 to 102 atoms): 36 to 792 s each on 16 vCPUs (AMD EPYC, Intel Xeon).", "r²SCAN+rVV10 single point on a slab in our DFT code, with a search for lower electronic states, 2 runs (80 to 102 atoms): 328 to 362 s each on 16 vCPUs (AMD EPYC, Intel Xeon).", "optB88-vdW single point on a slab in our DFT code, with a search for lower electronic states, 2 runs (80 to 102 atoms): 99 to 226 s each on 16 vCPUs (Intel Xeon).", "RPBE single point on a slab in our DFT code, with a search for lower electronic states, 2 runs (80 to 102 atoms): 85 to 116 s each on 16 vCPUs (AMD EPYC, Intel Xeon).", "searches for saddles and their ends with a learned potential, and not DFT (102 atoms): 12 s on one shared H100.", "rev-vdW-DF2 force constants of an adsorbate by finite differences in our DFT code, 4 runs (102 atoms): 698 to 1,782 s each on 16 vCPUs (AMD EPYC, Intel Xeon)."]}